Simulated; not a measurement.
{"formula": "ZrS3", "space_group": "P2_1/m", "property": "the optical frequencies, with the atoms that move in each", "method": {"name": "lattice dynamics at Γ, starting from the crystal as relaxed in HSE06", "program": "our DFT code", "run_in": "HSE06", "as_run": ["Our DFT code calculated the vibrations at Γ by perturbation theory in HSE06, for the relaxed crystal. The force constants come from a coarser k-mesh than usual, and are corrected by the change that r²SCAN shows between the two."], "in_general": "The harmonic frequencies at the zone centre of the primitive cell are calculated in the ground state's own method and magnetic order, for a metal or an insulator. They leave out the longitudinal shift, anharmonicity and the rest of the zone, so they can't show that a crystal is stable. Against 15 or more crystals' measurements, r²SCAN's and HSE06's highest frequency was typically 2 or 3% off, more if soft. Our DFT code gives the force constants, or VASP the forces on displaced atoms, from which our own scripts take them. The scripts impose the crystal's symmetry and the acoustic sum rule, and find the modes."}, "notes": ["Our DFT code calculated the vibrations at Γ by perturbation theory in HSE06, for the relaxed crystal. The force constants come from a coarser k-mesh than usual, and are corrected by the change that r²SCAN shows between the two."], "values": {"lowest_optical_vibration_at_Γ_in_cm⁻¹": 73, "highest_vibration_at_Γ_without_the_longitudinal_shift_in_cm⁻¹": 558}, "structure": {"cell": {"a": 5.172, "b": 3.633, "c": 9.69, "beta": 96.55}, "sites": [["Zr", "2e", 0.2195, 0.25, 0.3571], ["S", "2e", 0.0138, 0.25, 0.8052], ["S", "2e", 0.6157, 0.25, 0.8046], ["S", "2e", 0.7394, 0.25, 0.4499]], "relaxed_in": "HSE06", "starting_structure": "a calculated one from the Materials Project"}, "notes_on_the_results": {"notes": ["Optical vibrations at Γ in cm⁻¹, each with the element that has the largest share of its kinetic energy: 73 (81% S), 91 (91% S), 92 (52% Zr), 112 (51% Zr), 138 (53% S), 141 (100% S), 145 (100% S), 220 (98% S), 233 (99% S), 234 (100% S), 238 (52% S), 247 (51% S), 278 (78% S), 281 (80% S), 285 (74% S), 298 (59% S), 312 (92% S), 321 (75% S), 357 (70% S), 556 (99% S), 558 (99% S). In a polar crystal these are the transverse frequencies.", "Each element's frequency in cm⁻¹, if one of its atoms moved in every primitive cell, all in step, with the other atoms held, as a root mean square over sites and directions: Zr 204 and S 278. That leaves out the forces between an atom and its own copies, the nearest 3.6 Å away, so an atom that moved alone could be far faster. The root mean square of all the frequencies at Γ, with the three acoustic ones as zero, is 262 cm⁻¹."]}, "run_times": {"this_calculation": ["Our DFT code, HSE06 DFPT Γ-point phonons with their ground state (8 atoms, 40 k-points): 1.8 min on 16 vCPUs (AMD EPYC).", "Our DFT code, r²SCAN DFPT Γ-point phonons with their ground state, 2 runs (8 atoms): 7 s (40 k-points) and 10 s (140 k-points) on 16 vCPUs (AMD EPYC).", "Together these used 33 vCPU-minutes."]}}